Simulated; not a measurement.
{"formula": "ScCrV2O6", "space_group": "P1", "property": "piezoelectric response", "method": {"name": "r²SCAN+U (U = 1 eV on Cr and 1 eV on V), from the Berry phases and stresses of strained cells, the Born charges and the vibrations at Γ, at 0 K, with those charges from Berry phases, and with the electronic permittivity in HSE06, in its magnetic order", "program": "dft", "known_error": "In our tests of r²SCAN on three crystals like wurtzite, d₃₃ was 2 to 20% from the measured one, and a soft crystal's coefficients, or those whose electrons' and atoms' parts largely cancel, can be much further off; none of those tests was on a magnet."}, "notes": ["Perturbation theory here doesn't take r²SCAN with spin, so the electronic permittivity, on which k² and g rest in part, is HSE06's. In our tests HSE06's electronic permittivity was 5% below the measured one in MnO, and 7 to 25% below PBEsol+U's in four oxides.", "The coefficients are the independent ones of one domain, in Voigt's notation, with x along a and y in the plane of a and b. e is for a held strain, and d for a free crystal. Both change sign in the inverted crystal.", "The remaining notes are on the crystal's structure and ground state.", "In our tests on oxides, the gap in r²SCAN with a U missed measured ones by 0.5 eV on average, and was about as often too wide as too narrow.", "r²SCAN+U can choose the wrong magnetic order, or give one to a crystal that really has none.", "With a U, an order of the d orbitals can distort a crystal far more than it really does."], "caution": "The crystal's structure or ground state is in some doubt; see the notes after the results.", "structure": {"cell": {"a": 5.076, "b": 5.089, "c": 5.47, "alpha": 90.7, "beta": 117.23, "gamma": 119.34}, "sites": [["Sc", "1a", 0, 0, 0], ["Cr", "1a", 0.9767, 0.4901, 0.4682], ["V", "1a", 0.5745, 0.2934, 0.8683], ["V", "1a", 0.5851, 0.7991, 0.3888], ["O", "1a", 0.0801, 0.891, 0.6669], ["O", "1a", 0.0946, 0.6878, 0.1859], ["O", "1a", 0.4634, 0.575, 0.6787], ["O", "1a", 0.4947, 0.4118, 0.1834], ["O", "1a", 0.7668, 0.0966, 0.1741], ["O", "1a", 0.7726, 0.1966, 0.6693]], "relaxed_in": "r²SCAN+U (U = 1 eV on Cr and 1 eV on V)", "starting_structure": "a calculated one from the Alexandria database"}, "values": {"largest_longitudinal_e_C_per_m2": 0.84, "largest_longitudinal_d_pC_per_N": 4.4, "largest_shear_d_pC_per_N": 9.1, "size_of_hydrostatic_d_pC_per_N": 0.9, "largest_longitudinal_g_mV_m_per_N": 34.7, "largest_thickness_coupling_k2_percent": 1.7, "largest_shear_thickness_coupling_k2_percent": 5.6, "largest_clamped_film_e31f_C_per_m2": 1.18, "largest_harvesting_figure_GPa": 10.6, "e_C_per_m2": {"e11": -0.48, "e12": 0.41, "e13": 0.11, "e14": 0.39, "e15": 0.37, "e16": 0.29, "e21": 0.1, "e22": 0.02, "e23": 0.08, "e24": 0.32, "e25": 0.18, "e26": 0.47, "e31": -0.08, "e32": -0.07, "e33": -0.36, "e34": -0.03, "e35": -0.17, "e36": 0.03}, "d_pC_per_N": {"d11": -2.8, "d12": 2.6, "d13": 0.4, "d14": 3.9, "d15": 4.4, "d16": 2.6, "d21": 0.4, "d22": -0.1, "d23": 0.1, "d24": 2.9, "d25": 1.9, "d26": 5.0, "d31": 0.3, "d32": 0.3, "d33": -1.4, "d34": -0.3, "d35": -1.8, "d36": 0.4}}, "ground_state": {"method": "r²SCAN+U", "program": "dft", "energy_above_hull_meV_per_atom": 34, "magnetic_order": "antiferromagnetic"}, "notes_on_the_results": {"notes": ["Elastic constants, with the atoms free and no field: C₁₁ = 343, C₁₂ = 166, C₁₃ = 149, C₂₂ = 332, C₂₃ = 152, C₃₃ = 312, C₄₄ = 108, C₅₅ = 91.9 and C₆₆ = 91.6 GPa, among others.", "The longitudinal e is largest in size along (x, y, z) = (0.56, 0.75, 0.34), at +0.84 C/m². Of that, +0.11 comes from the electrons with the atoms held, and +0.73 from the atoms' shifts.", "A plate's most nearly longitudinal thickness vibration has a coupling k² of up to 1.7%, with the plate's normal along (x, y, z) = (0.56, 0.76, 0.31). Along it, the static permittivity with the cell held is 13.6, and the stiffness against stretching is 337 GPa. A shear thickness vibration's k² is up to 5.6%, with the normal along (x, y, z) = (0.88, 0.48, −0.01). Its motion is along (x, y, z) = (−0.35, 0.60, 0.72), with an e of 0.82 C/m² in size and a stiffness at zero field of 89.6 GPa. The static permittivity along that normal is 14.3.", "In a film that its substrate holds in the plane, the transverse coefficient e₃₁,f, which is the charge on its faces for a stretch in the plane, is up to 1.18 C/m² in size, with the film's normal along (x, y, z) = (−0.84, −0.18, 0.51). With that normal, e₃₁,f is −1.18 C/m² for a stretch along (x, y, z) = (0.29, 0.65, 0.71), against −0.13 for one across that. Of the −1.18, −0.27 comes from the electrons with the atoms held, and −0.91 from the atoms' shifts. The harvesting figure e₃₁,f²/ε is up to 10.6 GPa, with the normal along (x, y, z) = (−0.79, −0.25, 0.56), where the film's relative permittivity is 14.8.", "In size, the largest longitudinal d is 4.4 pC/N, along (x, y, z) = (0.56, 0.75, 0.35). The largest voltage coefficient g of a plate with electrodes on its faces, which is d over the free crystal's permittivity, both along its normal, is 34.7 mV m/N, along (x, y, z) = (0.55, 0.76, 0.34). The largest shear coefficient of any cut is 9.1 pC/N in size, with the field along (x, y, z) = (0.89, 0.45, 0.00), and the shear in a plane that contains the field. The hydrostatic coefficient, which is the polarisation that an equal pressure on all sides gives, is 0.9 pC/N in size.", "For comparison, the crystal was relaxed again and calculated wholly in PBEsol, with a U of 2.8 eV on Cr and 2.4 eV on V. Its volume there is 1.0% smaller. Its gap on the k-mesh is then 1.33 eV. That gives a largest longitudinal e of 0.79 C/m² and d of 5.1 pC/N. That relaxation, and any run in PBEsol with phonons or Berry phases, count in this record's times, but not in its values.", "The remaining notes are on the crystal's structure and ground state.", "The crystal's relaxation began in space group R3 with 10 atoms in the primitive cell, and didn't keep that symmetry.", "Against the structure on which the magnetic orders were first compared, the lowest one's relaxation strains the crystal by up to 1.2% and shifts atoms by up to 0.06 Å."]}, "run_times": {"this_property": ["r²SCAN+U finite-difference Γ-point phonons with their ground state (20 atoms, 108 k-points, spin-polarised): 31 min on 16 vCPUs (AMD EPYC).", "r²SCAN+U single point with Berry-phase polarisation, 74 runs (20 atoms, spin-polarised): from 24 s (168 k-points) to 4.5 min (280 k-points) on 16 vCPUs, summing to 1.9 h.", "HSE06 single point (20 atoms, 48 k-points, spin-polarised): 46 min on 16 vCPUs (Intel Xeon).", "HSE06 DFPT permittivity and Born charges with their ground state (20 atoms, 48 k-points, further k-points of its own for the field's response, spin-polarised): 14 min on 32 vCPUs (AMD EPYC).", "PBEsol+U single point, 4 runs (20 atoms, spin-polarised): from 14 s (24 k-points, light settings) to 38 s (60 k-points) on 4 vCPUs (AMD EPYC), summing to 98 s.", "PBEsol+U single point (20 atoms, 210 k-points, spin-polarised): 30 s on 16 vCPUs (AMD EPYC).", "PBEsol+U search for the lowest filling of the orbitals, 2 runs (20 atoms, 18 k-points, spin-polarised, light settings): 12 to 82 s each on 4 vCPUs (AMD EPYC).", "PBEsol+U relaxation (20 atoms, 60 k-points, spin-polarised, 7 steps): 25 s on 16 vCPUs (AMD EPYC).", "PBEsol+U single point with band energies, 2 runs (20 atoms, 210 k-points, spin-polarised): 22 s (bands at 44 k-points) and 56 s (bands at 133 k-points) on 16 vCPUs (AMD EPYC).", "PBEsol+U DFPT Γ-point phonons, permittivity and Born charges with their ground state (20 atoms, 108 k-points, 144-point k-mesh for the field's response in a reduced basis, spin-polarised): 1.8 h on 16 vCPUs (AMD EPYC).", "PBEsol+U single point with Berry-phase polarisation, 13 runs (20 atoms, 168 k-points, spin-polarised): 19 to 59 s each on 16 vCPUs, summing to 7.6 min.", "Together these used 90 vCPU-hours."]}}